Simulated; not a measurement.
{"material": "amorphous Sb₂₃Se₇₇", "nominal_atomic_percent": {"Sb": 23.0, "Se": 77.0}, "how_its_cells_were_made": "A learned potential (a NEP) cooled 6 melts of about 100 atoms (starting temperature 1200 K) at 0.7 K/ps, under 0.3 GPa, and another, PET-MAD, annealed them. VASP, in r²SCAN+rVV10 without spin, then relaxed each glass's atoms and volume at 0 K. The melts were cooled under a load, which was chosen to bring six trial glasses near their measured densities. So fast a quench leaves more disorder than a real glass has, and the composition may really crystallise or unmix.", "cells": 6, "density": {"method": "The volume that VASP's r²SCAN+rVV10 gave after the learned potential's quench.", "known_error": "It was about 4% under the measured density in 32 chalcogenide glasses and films.", "g_per_cm3": 4.88}, "thermal_conductivity": {"method": "Calculated by the harmonic theory of Allen and Feldman, in r²SCAN+rVV10 without spin, by our plane-wave PAW DFT code. That relaxed each cell's atoms again at its volume, to 0.003 eV/Å, and found its force constants by perturbation theory, at 300 eV and Γ. They were interpolated to 4×4×4 wavevectors, with the long-ranged forces of the Born charges. Those forces are left out in cells 1, 4 and 5, where the filled and empty levels at that k-point, which may be a defect's, lie within 0.5 eV, and the levels there are smeared by 0.05 eV. A mode's diffusivity sums its couplings to the others by the heat flux, and we gave that sum's delta function a Gaussian's standard deviation of 0.32 to 0.35 meV, which is four spacings of the lower half of the modes. The modes have Bose–Einstein statistics, and the structure is frozen at every temperature. Anharmonicity, the long free paths of sound waves, any electrons' heat and a film's interfaces are left out.", "known_error": "It usually reads low, and it failed its check on changes. For about 35 chalcogenide glasses and films at room temperature, it gave a median of about 0.75 of the measured value, and 0.6 to 1.15 for eight in ten. Most bulk selenides read about 0.7, as did Ge₂Sb₂Te₅, the best-measured film, while one laboratory's films and two Te-rich glasses mostly read high. It followed the changes among bulk Ge–Ga–Se glasses, but among like tellurides it did worse than assuming none. Other temperatures are unchecked, and many such glasses soften or crystallise below 600 K.", "numerical_tests": "In tests on about ten chalcogenide cells, another k-point moved the value at 300 K by up to 4%, and the recommended 500 eV by about 1% at most. Leaving out the Born charges' forces lowered it by 2 to 6%. VASP's force constants, with our own sum, gave 7% more in one cell. Twice the atoms moved GeSe₂'s by −1 ± 3%.", "cautions": ["Some of these results are doubtful; see the notes after them."], "at_300_k_w_per_m_k": 0.149, "its_standard_error_over_the_cells": 0.001, "by_cell_at_300_k_w_per_m_k": {"1": 0.147, "2": 0.153, "3": 0.149, "4": 0.143, "5": 0.15, "6": 0.151}, "thermal_diffusivity_at_300_k_mm2_per_s": 0.113, "by_temperature_w_per_m_k": {"100 K": 0.137, "150 K": 0.144, "200 K": 0.147, "250 K": 0.148, "300 K": 0.149, "400 K": 0.15, "500 K": 0.15, "600 K": 0.15}, "notes_on_the_results": {"cautions": ["In cells 1 and 6, some interpolated modes away from Γ are imaginary, and are left out."]}}, "minimum_thermal_conductivity": {"method": "Cahill and Pohl's formula, for comparison, with the speeds of sound from Voigt's averages of VASP's r²SCAN+rVV10 elastic constants. For those a learned potential proposed how the ions follow a strain.", "known_error": "It reads high. For about 35 chalcogenides, the value at 300 K was a median 1.3 times the measured one, and 1.1 to 2.1 for eight in ten. Such cells' Young's moduli average about 14% under the measured ones, so the speeds are probably a little low.", "longitudinal_and_transverse_speeds_km_per_s": [2.2, 1.19], "at_300_k_w_per_m_k": 0.26, "at_high_temperature_w_per_m_k": 0.26}, "thermodynamics": {"method": "Our harmonic sums over the same r²SCAN+rVV10 modes of our DFT code, at constant volume.", "known_error": "They weren't checked against measurements. They leave out anharmonicity, expansion, the glass transition and the configurational entropy.", "heat_capacity_j_per_g_k": {"100 K": 0.213, "150 K": 0.244, "200 K": 0.259, "250 K": 0.266, "300 K": 0.27, "400 K": 0.275, "500 K": 0.277, "600 K": 0.278}, "vibrational_entropy_at_300_k_j_per_k_and_mole_of_atoms": 44.9, "zero_point_energy_mev_per_atom": 22.5}, "vibrations": {"method": "Our sums over the same harmonic r²SCAN+rVV10 modes and Allen–Feldman diffusivities of our DFT code, with the cells pooled. A participation ratio is 1 where all atoms share a mode's energy equally.", "known_error": "They weren't checked against measurements. In four cells of various glasses, VASP's wavenumbers agreed within about 5 cm⁻¹ (root mean square). So small a cell describes the lowest band poorly, and overstates a localised mode's participation ratio.", "columns": ["per cent of the modes", "their mean diffusivity in mm²/s", "per cent of the conductivity at 300 K", "their mean participation ratio at Γ", "per cent of the infrared intensity at Γ, by the Born charges of cells 2, 3 and 6"], "by_wavenumber_per_cm": {"0 to 20": [3.2, 0.423, 12.3, 0.4, 0.8], "20 to 40": [10.2, 0.266, 25.0, 0.5, 2.7], "40 to 60": [12.6, 0.185, 21.3, 0.49, 5.0], "60 to 80": [12.3, 0.141, 15.9, 0.45, 9.0], "80 to 100": [11.2, 0.103, 10.4, 0.4, 8.0], "100 to 120": [8.9, 0.071, 5.7, 0.3, 9.1], "120 to 140": [5.2, 0.036, 1.7, 0.15, 6.0], "140 to 160": [3.5, 0.032, 1.0, 0.1, 9.1], "160 to 180": [5.1, 0.037, 1.6, 0.13, 16.7], "180 to 200": [6.9, 0.037, 2.2, 0.16, 15.2], "200 to 220": [7.6, 0.029, 1.8, 0.15, 9.8], "220 to 240": [5.2, 0.015, 0.6, 0.1, 4.8], "240 to 260": [4.6, 0.008, 0.3, 0.06, 2.5], "260 to 280": [3.0, 0.004, 0.1, 0.04, 0.8], "280 to 300": [0.6, 0.002, 0.0, 0.03, 0.3]}}, "run_times": ["r²SCAN+rVV10 relaxation, perturbation theory and Allen–Feldman sums in our DFT code, 3 runs (97 to 103 atoms): 927 to 1,232 s each on 16 vCPUs (AMD EPYC).", "r²SCAN+rVV10 relaxation, perturbation theory with a field and Allen–Feldman sums in our DFT code, 3 runs (97 to 103 atoms): 1,224 to 2,462 s each on 16 vCPUs (AMD EPYC)."]}